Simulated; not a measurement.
{"formula": "V6WRu5", "space_group": "Cmmm", "property": "electric field gradients and quadrupole couplings", "method": {"name": "r²SCAN", "program": "dft", "known_error": "In our tests on 74 crystals, none a known magnet or with a U, 83 quadrupole couplings lay typically 10% from the measured ones, but small ones can be far off, and in four salts with nearly degenerate d orbitals Fe's Mössbauer splittings were mostly 1.6 to 3 times too large."}, "notes": ["The gradients are for atoms at rest. Vzz is the tensor's principal value of largest size. A coupling is the size of eQVzz/h, for the isotope's tabulated quadrupole moment Q (Stone, IAEA, INDC(NDS)-0833, 2021). A site's number counts its element's sites in the structure's order.", "Spin–orbit coupling is left out, which can move the gradients at and beside W. In our tests it moved some heavy elements' by next to nothing, and Bi's in Bi₂Se₃ by over half.", "We haven't compared a gradient at W with measurement, so the known error doesn't cover it.", "The gradients are those of the magnetic state, whose order, uneven filling of the orbitals or slight distortion can give a site a gradient or an asymmetry that the structure's symmetry forbids. Where it makes a site's atoms differ, the largest is given. An NQR line leaves out the hyperfine field of that order, which would split it.", "The remaining notes are on the crystal's structure and ground state.", "r²SCAN can give a metal moments that are too large, or that the real one lacks, and can choose the wrong order."], "caution": "Some of these results are doubtful; see the notes after them.", "values": {"sites": {"V1": {"Vzz_1e21_V_per_m2": -1.3, "asymmetry": 0.65, "Vzz_axis": "along a", "isotope": "51V", "quadrupole_coupling_size_MHz": 1.63, "highest_NQR_line_MHz": 0.335}, "V2": {"Vzz_1e21_V_per_m2": -0.65, "asymmetry": 0.85, "Vzz_axis": "along its bonds to Ru and W", "isotope": "51V", "quadrupole_coupling_size_MHz": 0.823, "highest_NQR_line_MHz": 0.163}, "W": {"Vzz_1e21_V_per_m2": -3.54, "asymmetry": 0.41}, "Ru1": {"Vzz_1e21_V_per_m2": -6.25, "asymmetry": 0.09, "isotope": "101Ru", "quadrupole_coupling_size_MHz": 69.5, "highest_NQR_line_MHz": 20.8}, "Ru2": {"Vzz_1e21_V_per_m2": 2.99, "asymmetry": 0.02, "isotope": "101Ru", "quadrupole_coupling_size_MHz": 33.3, "highest_NQR_line_MHz": 9.97}, "Ru3": {"Vzz_1e21_V_per_m2": 0.9, "asymmetry": 0.01, "isotope": "101Ru", "quadrupole_coupling_size_MHz": 10.0, "highest_NQR_line_MHz": 3.01}}}, "structure": {"cell": {"a": 4.245, "b": 12.766, "c": 6.008}, "sites": [["V", "4k", 0, 0, 0.2494], ["V", "8n", 0, 0.3349, 0.2494], ["W", "2b", 0.5, 0, 0], ["Ru", "2c", 0.5, 0, 0.5], ["Ru", "4i", 0, 0.1696, 0], ["Ru", "4j", 0, 0.1677, 0.5]], "relaxed_in": "r²SCAN", "starting_structure": "a calculated one from the Alexandria database"}, "ground_state": {"method": "r²SCAN", "program": "dft", "energy_above_hull_meV_per_atom": 20, "magnetic_order": "ferromagnetic"}, "notes_on_the_results": {"notes": ["By Löwdin's projections, V1's d orbitals hold 3.84 electrons, and dxy + dx²−y² − (dxz + dyz)/2 − dz² is −0.12, with z along the axis of Vzz; V2's d orbitals hold 3.82 electrons, and dxy + dx²−y² − (dxz + dyz)/2 − dz² is −0.09, with z along the axis of Vzz. These counts move charge from anions to cations, so they compare only between sites with like neighbours, and to about 0.03 electron. A positive imbalance makes Vzz more positive, but uneven p orbitals, which aren't counted, often outweigh it.", "At W, Ru1, Ru2 and Ru3, a coarser mesh of k-points may change the gradient by up to a quarter, or by 0.04 × 10²¹ V/m² where it is small.", "Where the asymmetry is near 1, Vzz's sign and axis say little."]}, "run_times": {"this_property": ["r²SCAN single point with electric field gradients, 2 runs (12 atoms, spin-polarised): 42 s (540 k-points) and 74 s (1,152 k-points) on 16 vCPUs (AMD EPYC).", "r²SCAN single point (12 atoms, 540 k-points, spin-polarised): 41 s on 16 vCPUs (AMD EPYC).", "Together these used 42 vCPU-minutes."]}}